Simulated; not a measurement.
{"formula": "SrCuCoF6", "space_group": "C2", "property": "magnetic ground state among collinear orders", "method": {"name": "r²SCAN+U (U = 2.3 eV on Co)", "program": "dft", "known_error": "On oxides and halides with a U in our tests, it told rightly whether a magnet has a net moment or is an antiferromagnet in 158 of 184, missed measured ordered moments by 0.3 μB on average, and gave an order to 10 of 11 that really have none. Its competing phases and elements may have used one too. Put on one zero, their energies agreed within 0.13 meV per atom in nine of ten, but about one magnetic run in fifty ended in another state."}, "notes": ["The moments are spins alone, and a site's is that within a sphere whose radius is about 0.4 of its atom's shortest bond.", "A label such as F3 counts that element's sites, in the structure's order."], "caution": "Some of these results are doubtful; see the notes after them.", "values": {"magnetic_order": "antiferromagnetic", "kind_of_order_is_decided_in_this_method": true, "net_moment_μB_per_formula_unit": 0.0, "site_moments_μB": {"Cu": [0.78, -0.78], "Co": [2.63, -2.63], "F3": [0.08, -0.08], "F2": [0.03, -0.03]}, "list_of_orders": [{"order": "the ground state's order (spins opposed in all of the Co–Cu pairs at 3.03 Å, none at 3.10 Å, none of the Cu–Cu pairs at 5.22 Å and all at 5.24 Å)", "energy_meV_per_magnetic_atom": -0.7}, {"order": "spins opposed in all of the Co–Cu pairs at 3.03 Å, none at 3.10 Å, half of the Cu–Cu pairs at 5.22 Å and all at 5.24 Å", "energy_meV_per_magnetic_atom": -0.7}, {"order": "spins opposed in all of the Co–Cu pairs at 3.03 Å, none at 3.10 Å, all of the Cu–Cu pairs at 5.22 Å and all at 5.24 Å", "energy_meV_per_magnetic_atom": -0.7}, {"order": "parallel spins", "energy_meV_per_magnetic_atom": 0}, {"order": "Co opposed to Cu (spins opposed in all of the Co–Cu pairs at 3.03 Å, all at 3.10 Å, none of the Cu–Cu pairs at 5.22 Å and none at 5.24 Å)", "energy_meV_per_magnetic_atom": 1.3}]}, "structure": {"cell": {"a": 5.507, "b": 8.934, "c": 5.215, "beta": 92.59}, "sites": [["Sr", "2a", 0, 0, 0], ["Cu", "2b", 0, 0.3243, 0.5], ["Co", "2b", 0, 0.6647, 0.5], ["F", "4c", 0.1437, 0.4845, 0.7025], ["F", "4c", 0.1693, 0.8066, 0.7412], ["F", "4c", 0.178, 0.1738, 0.6942]], "relaxed_in": "r²SCAN+U (U = 2.3 eV on Co)", "starting_structure": "a calculated one from the Alexandria database"}, "ground_state": {"method": "r²SCAN+U", "program": "dft", "energy_above_hull_meV_per_atom": 47}, "notes_on_the_results": {"notes": ["By their coarse meshes of k-points, the list's energies can be several meV off.", "The crystal's relaxation began in space group P312 with 9 atoms in the primitive cell, and didn't keep that symmetry.", "Spins are opposed in all of the Co–Cu pairs at 3.04 Å and in none at 3.10 Å. The spins form (010) layers 1.4 to 3.0 Å apart, two up and two down.", "This is the lowest state found from 17 collinear starts. The list's distances and energies, per Cu or Co atom, are from rougher runs with fewer k-points, on the structure relaxed from parallel spins. With the two compared states relaxed and with the full k-points, this state lies 0.9 meV per Cu or Co atom below parallel spins. The list leaves out further states, from 0.0 up.", "The electrons with a U may settle in several states, and this is the lowest that a search found in this cell. A run that starts from free atoms' orbitals, with high parallel spins, ends instead in a metal. That lies 14 meV per atom above the lowest state that a search of the orbitals finds, with both on a starting guess that a learned potential had relaxed and DFT hadn't.", "The crystal has moments on Cu, which has no U, and in our tests on such compounds the gap in r²SCAN+U was typically a third of HSE06's."]}}